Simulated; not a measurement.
{"formula": "Pd4SbAs", "space_group": "Cmc2_1", "property": "plasma frequency and Fermi velocity", "method": {"name": "r²SCAN", "program": "The DFT code and BoltzTraP2 26.3.1", "known_error": "In our tests on 28 metals, its plasma frequencies missed the measured ones by 13% in the median and were mostly too high, most of all in the magnets Fe and FeSn, at 1.7 and 2.6 times the measured."}, "notes": ["BoltzTraP2 interpolated the bands from 1265 irreducible k-points. The sums over the Fermi surface are at 300 K, without spin–orbit coupling. The plasma frequency is Drude's, unscreened. All electrons are taken to have one mean free path λ, which isn't calculated. Correlations that make electrons heavier are left out."], "structure": {"cell": {"a": 3.546, "b": 16.667, "c": 6.753}, "sites": [["Pd", "4a", 0, 0.0332, 0], ["Pd", "4a", 0, 0.1701, 0.4076], ["Pd", "4a", 0, 0.3346, 0.5706], ["Pd", "4a", 0, 0.4174, 0.1782], ["Sb", "4a", 0, 0.2022, 0.7965], ["As", "4a", 0, 0.4443, 0.8167]], "relaxed_in": "r²SCAN", "starting_structure": "a calculated one from the Open Quantum Materials Database"}, "values": {"plasma_frequency_eV": 3.29, "rms_fermi_velocity_1e5_m_per_s": 5.14, "resistivity_times_mean_free_path_1e-16_ohm_m2": 24.2, "lowest_plasma_frequency_eV": 3.25, "highest_plasma_frequency_eV": 3.33, "resistivity_times_mean_free_path_along_best_axis_1e-16_ohm_m2": 23.4, "resistivity_times_mean_free_path_along_worst_axis_1e-16_ohm_m2": 24.8}, "ground_state": {"method": "r²SCAN", "program": "dft", "energy_above_hull_meV_per_atom": 0, "magnetic_order": "none"}, "notes_on_the_results": {"notes": ["The plasma frequency is 3.33 eV along b, 3.30 along a and 3.25 along c, with a root mean square of 3.29. On their own k-mesh, these sums have 0.26 states per eV and atom at the Fermi level.", "The resistivity times λ is 23.4 × 10⁻¹⁶ Ω m² along b, 24.5 along c and 24.8 along a, with a harmonic mean of 24.2."]}, "run_times": {"this_property": ["r²SCAN single point with band energies, 8 runs (12 atoms, 240 k-points): from 14 s (bands at 80 k-points) to 82 s (bands at 633 k-points) on 16 vCPUs (AMD EPYC), summing to 6.5 min.", "BoltzTraP2, band interpolation and Boltzmann transport, 4 runs (12 atoms, 6 bands): from 4 s (80 irreducible k-points) to 12 s (1,265 irreducible k-points) on 4 vCPUs (AMD EPYC), summing to 25 s.", "Together these used 1.8 vCPU-hours."]}}